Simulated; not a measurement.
{"formula": "Pb(OH)Cl", "space_group": "Pnma", "property": "surface energy and band edges", "of": {"face": "(0 0 1)", "termination": "Cl, with H at 0.58 Å beneath it as cut"}, "method": {"name": "r²SCAN on a slab, with HSE06 for the band edges that are marked so", "program": "dft", "known_error": "In our tests on ten faces, ionisation energies were on average 0.4 eV off in HSE06 and 0.8 in r²SCAN, and up to 1.1 and 1.7 too low (MgO), and seven faces' affinities 0.3 and 0.4 eV off on average, and up to 0.9 and 1.2; the surface energy is untested."}, "notes": ["The band edges are the crystal's own, and leave out the face's states in the gap.", "The cut breaks 13.8 Pb–Cl (3.24 Å) bonds per nm², for the two new faces together.", "The slab is bare and stoichiometric. A learned potential (PET-OMat) chose its cut and starting positions, from which r²SCAN relaxed it, with its middle held. A reconstruction may have been missed.", "The remaining notes are on the crystal's structure and ground state.", "The gap in r²SCAN is typically 20 to 30% too narrow, by our tests.", "With spin–orbit coupling a gap in r²SCAN is usually too narrow, so it needn't be nearer the real one than the gap without."], "structure": {"cell": {"a": 7.146, "b": 4.05, "c": 9.735}, "sites": [["Pb", "4c", 0.2056, 0.25, 0.0846], ["O", "4c", 0.3746, 0.25, 0.4594], ["H", "4c", 0.291, 0.25, 0.3814], ["Cl", "4c", 0.4371, 0.25, 0.8219]], "relaxed_in": "r²SCAN", "starting_structure": "a measured one from the Crystallography Open Database", "slab": {"atoms": 48, "thickness_A": 29.2, "surface_cell": {"a": 4.05, "b": 7.15, "gamma": 90.0}}}, "values": {"surface_energy_J_per_m2": 0.21, "ionisation_energy_eV": 6.41, "electron_affinity_eV": 2.55, "ionisation_energy_hse06_eV": 6.82, "electron_affinity_hse06_eV": 2.38, "gap_at_face_eV": 3.73, "empty_surface_states_below_conduction_bottom_eV": 0.12, "tensile_surface_stress_averaged_over_directions_N_per_m": 0.1, "outer_atoms_move_out_from_slab_middle_A": {"Cl": -0.21}}, "ground_state": {"method": "r²SCAN", "program": "dft", "energy_above_hull_meV_per_atom": 0, "magnetic_order": "none"}, "notes_on_the_results": {"notes": ["The values leave out spin–orbit coupling, which takes the crystal's gap from 3.85 to 3.52 eV, and can move both band edges."]}, "run_times": {"this_property": ["The learned potential PET-OMat, first guess at the structure, which DFT may not use (16 atoms): 11 s on 4 vCPUs (AMD EPYC).", "The learned potential PET-OMat, screening and relaxations of candidate slabs, 3 runs (at most 128 atoms): from 77 s (1 face) to 7.3 min (13 faces) on 16 vCPUs (AMD EPYC), summing to 10 min.", "r²SCAN relaxation in a fixed cell, 6 runs (cell with vacuum): from 26 s (32 atoms, 8 k-points, 7 steps) to 44 s (48 atoms, 8 k-points, 6 steps) on 16 vCPUs, summing to 3.3 min.", "r²SCAN single point, 9 runs: from 6 s (16 atoms, 45 k-points) to 31 s (32 atoms, 15 k-points, cell with vacuum) on 4 vCPUs (Intel Xeon), summing to 2.5 min.", "r²SCAN single point, 3 runs (48 atoms, cell with vacuum): from 21 s (15 k-points) to 24 s (10 k-points) on 16 vCPUs (Intel Xeon), summing to 68 s.", "r²SCAN single point with band energies, 3 runs (48 atoms, cell with vacuum): from 37 s (10 k-points, bands at 21 k-points) to 90 s (15 k-points, bands at 21 k-points) on 16 vCPUs, summing to 2.8 min.", "r²SCAN single point with band energies, 2 runs (16 atoms, bands at 1 k-point): 6 s (30 k-points) and 6 s (45 k-points) on 4 vCPUs (Intel Xeon).", "HSE06 single point with band energies (16 atoms, 30 k-points, bands at 2 k-points): 18 s on 16 vCPUs (Intel Xeon).", "HSE06 single point, 3 runs (32 atoms, cell with vacuum): from 44 s (3 k-points) to 62 s (6 k-points) on 16 vCPUs (Intel Xeon), summing to 2.6 min.", "Together these used 5.6 vCPU-hours.", "These runs were for 3 cuts of its faces together."]}}